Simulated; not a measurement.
{"formula": "Dy11Ni4In9", "space_group": "Cmmm", "property": "Bader charges", "method": {"name": "r²SCAN, with Bader's analysis of the density", "program": "our DFT code", "known_error": "In our tests on ten compounds of lanthanides with 4f in the core, our DFT code's charge on the lanthanide was 0.03 to 0.08 e higher than VASP's, and no other element's differed by more."}, "notes": ["Sites are numbered by element in the order of the structure's list, and are given only where an element's atoms differ by 0.05 e or more.", "A Bader charge is not an oxidation state: in a salt it's usually smaller, and in an alloy it also counts how the atoms share the space.", "Our own script averages the atoms' charges, and gives any maximum of the density on a bond between two like atoms of a non-metal or metalloid to those atoms.", "Electrons between the atoms, as in an electride, count as an atom's unless the density has a maximum there.", "The remaining notes are on the crystal's structure and ground state.", "Dy is calculated as trivalent, with its 4f electrons held in the core, so their moment and levels are left out. Its PAW file is pslibrary's, regenerated with an added f projector that was set by agreement with VASP."], "structure": {"cell": {"a": 14.349, "b": 21.542, "c": 3.62}, "sites": [["Dy", "2a", 0, 0, 0], ["Dy", "4g", 0.3124, 0, 0], ["Dy", "4i", 0, 0.1609, 0], ["Dy", "4i", 0, 0.3745, 0], ["Dy", "8p", 0.2486, 0.1684, 0], ["Ni", "8q", 0.1518, 0.399, 0.5], ["In", "2c", 0.5, 0, 0.5], ["In", "8q", 0.1044, 0.2635, 0.5], ["In", "8q", 0.1487, 0.0708, 0.5]], "relaxed_in": "r²SCAN", "starting_structure": "a calculated one from the Materials Project"}, "values": {"mean_charges_e": {"Dy": 1.34, "Ni": -1.31, "In": -1.06}, "charges_of_unlike_sites_e": {"Dy1": 1.26, "Dy2": 1.44, "Dy3": 1.26, "Dy4": 1.44, "Dy5": 1.31, "In1": -0.83, "In2": -1.08, "In3": -1.08}, "mean_basin_volumes_Å3": {"Dy": 18.6, "Ni": 20.6, "In": 30.2}}, "ground_state": {"method": "r²SCAN", "program": "our DFT code", "energy_above_hull_meV_per_atom": 0, "magnetic_order_without_4f_moments": "none"}, "run_times": {"this_property": ["Our DFT code, r²SCAN single point with Bader charges (24 atoms, 168 k-points): 39 s on 16 vCPUs (AMD EPYC)."]}}